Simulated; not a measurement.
{"formula": "TlDySe2", "space_group": "R-3m", "property": "point defect", "of": {"defect": "Pb on Tl's site"}, "method": {"name": "HSE06 supercell at one k-point, with the atoms held where r²SCAN+rVV10 left them after a search in PBEsol, and corrected for its size", "program": "VASP 6.6.1, with our DFT code for the band gap and the permittivities, our DFT code for the step to the valence-band top, and pydefect 0.10.1 for the correction", "known_error": "Twenty donors' levels were 0.13 eV from measured ones on average, but the eight deeper than 0.1 eV were 0.3 off and the worst 1.2. Any check of this hybrid's levels against measurement, here or in the notes, used r²SCAN's step from the supercell's highest filled level to the valence-band top. None was repeated with the hybrid's own step, which is used here. That step is calculated in our DFT code, and is taken to be the same in VASP."}, "notes": ["Charges from +1 to −1 were calculated, in a supercell of 48 atoms whose images lie 11.5 Å apart. There, at one mean-value k-point, away from Γ, VASP relaxed eleven defect structures with PBEsol, and then, with r²SCAN+rVV10, the best at each charge that the defect held. A relaxation stops, often at its first step in the second functional, once it is predicted to gain under 4 meV more in the first or 8 meV in the second, and that gain is counted. One that runs out of steps may have up to 50 meV left. The size correction (after Kumagai and Oba) uses a static permittivity of 19 to 25 by axis.", "Spin–orbit coupling is left out, and could move a level in the 6p shell of Pb by half an eV or more, though hardly one in its 6s shell.", "Only the nearest neighbours are listed, so longer bonds may be left out.", "The remaining notes are on the crystal's structure and ground state.", "Dy is calculated as trivalent, with its 4f electrons held in the core, so their moment and levels are left out. Its PAW file is pslibrary's, regenerated with an added f projector that was set by agreement with VASP.", "The gap in r²SCAN+rVV10 is typically 20 to 30% too narrow, by our tests.", "The ground state's values with spin–orbit coupling are our DFT code's without it, plus the changes that VASP finds in r²SCAN, since our DFT code can't add it with our PAW files that hold 4f electrons in the core."], "caution": "Some of these results are doubtful; see the notes after them.", "structure": {"cell": {"a": 4.127, "c": 23.085}, "sites": [["Tl", "3a", 0, 0, 0], ["Dy", "3b", 0, 0, 0.5], ["Se", "6c", 0, 0, 0.2353]], "relaxed_in": "r²SCAN+rVV10", "starting_structure": "a calculated one from the Materials Project"}, "values": {"host_band_gap_eV": 1.7, "stable_charges": [1, 0, -1], "transition_levels": [{"charges": "+1/0", "above_valence_band_eV": 1.24, "below_conduction_band_eV": 0.46}, {"charges": "0/-1", "above_valence_band_eV": 1.34, "below_conduction_band_eV": 0.36}]}, "ground_state": {"method": "r²SCAN+rVV10", "program": "our DFT code", "energy_above_hull_meV_per_atom": 0, "magnetic_order_without_4f_moments": "none"}, "notes_on_the_results": {"notes": ["VASP then ran HSE06 on three of the defect's structures and on the perfect cell, with the atoms held. Those are the states that were stable in r²SCAN or might become so, and the hybrid hasn't tested any other charge. The valence-band top is the perfect cell's highest level, moved by HSE06's own step from its k-point to the true top, and the gap of 1.7 eV is HSE06's by our DFT code. These values leave out spin–orbit coupling, which narrows the ground state's gap by 0.09 eV. The 4f electrons of Dy are held in the core, so any band edge, level or trapping that they would bring is left out. The step from the perfect cell's highest filled level to the valence-band top is 0.71 eV, by two HSE06 runs in our DFT code on r²SCAN+rVV10's structures: the perfect supercell at its one k-point, and the crystal's own cell on a k-mesh. Having only one k-point shifts that level, usually downwards through the exact exchange, and counting the step from it cancels that error.", "As the Fermi level rises through the gap, the defect's charge goes from +1 to 0, then −1. (+1/0) lies 1.24 eV above the valence-band top and 0.46 eV below the conduction-band bottom. (0/−1) lies 1.34 eV above the valence-band top and 0.36 eV below the conduction-band bottom.", "Counting from the valence-band top, the study from r²SCAN+rVV10's energies, in the same gap, has (+1/0) at 1.21 eV.", "At a charge of +1, it has 6 Se at 3.15 to 3.18 Å, where Tl had 6 Se at 3.29 Å. At a charge of 0, with one unpaired electron and 48% of the atoms' spin on one Pb, it has 6 Se at 2.98 to 3.60 Å, where Tl had 6 Se at 3.29 Å, and lies 0.5 Å off the site. At a charge of −1, it has 3 Se at 2.96 to 3.14 Å and 2 Tl at 3.34 to 3.37 Å, where Tl had 6 Se at 3.29 Å (of which 3 Se are now 3.85 Å away), and lies 0.9 Å off the site.", "The charge 0 is stable by only 0.05 eV, which is within this method's error, so it may not be stable at all."]}, "run_times": {"this_property": ["Our DFT code, r²SCAN single point, 2 runs (4 atoms): 5 s (100 k-points) and 6 s (392 k-points) on 4 vCPUs (AMD EPYC).", "Our DFT code, r²SCAN single point with band energies, 4 runs (4 atoms): from 5 s (100 k-points, bands at 26 k-points) to 7 s (196 k-points, bands at 4 k-points) on 4 vCPUs, summing to 23 s.", "Our DFT code, HSE06 single point with band energies (4 atoms, 196 k-points, bands at 3 k-points): 51 s on 16 vCPUs (Intel Xeon).", "Our DFT code, r²SCAN DFPT Γ-point phonons, permittivity and Born charges with their ground state (4 atoms, 196 k-points, 256-point k-mesh for the field's response in a reduced basis, 2,376-point k-mesh for the sum of the electric susceptibility): 2.6 min on 16 vCPUs (Intel Xeon).", "pydefect, finite-size charge corrections, 15 runs: 2 to 4 s each on 4 vCPUs, summing to 38 s.", "Our DFT code, HSE06 single point of the perfect supercell for the step to the valence-band top (48 atoms, 1 k-point): 27 s on 16 vCPUs (Intel Xeon).", "Our DFT code, HSE06 single point with band edges for the step to the valence-band top (4 atoms, 196 k-points): 14 s on 16 vCPUs (Intel Xeon).", "Its runs, timed or not, include those on the perfect crystal, and the semilocal search for the defect's structures."]}}